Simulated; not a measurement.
{"formula": "YCuZnGe2", "space_group": "I-4m2", "property": "plasma frequency and Fermi velocity", "method": {"name": "r²SCAN", "program": "The DFT code and BoltzTraP2 26.3.1", "known_error": "In our tests on 28 metals, its plasma frequencies missed the measured ones by 13% in the median and were mostly too high, most of all in the magnets Fe and FeSn, at 1.7 and 2.6 times the measured."}, "notes": ["BoltzTraP2 interpolated the bands from 525 irreducible k-points. The sums over the Fermi surface are at 300 K, without spin–orbit coupling. The plasma frequency is Drude's, unscreened. All electrons are taken to have one mean free path λ, which isn't calculated. Correlations that make electrons heavier are left out."], "structure": {"cell": {"a": 4.059, "c": 10.62}, "sites": [["Y", "2a", 0, 0, 0], ["Cu", "2c", 0, 0.5, 0.25], ["Zn", "2d", 0, 0.5, 0.75], ["Ge", "4e", 0, 0, 0.3839]], "relaxed_in": "r²SCAN", "starting_structure": "a calculated one from the Alexandria database"}, "values": {"plasma_frequency_eV": 4.83, "rms_fermi_velocity_1e5_m_per_s": 5.49, "resistivity_times_mean_free_path_1e-16_ohm_m2": 13.1, "lowest_plasma_frequency_eV": 4.17, "highest_plasma_frequency_eV": 5.93, "resistivity_times_mean_free_path_along_best_axis_1e-16_ohm_m2": 8.03, "resistivity_times_mean_free_path_along_worst_axis_1e-16_ohm_m2": 19.3}, "ground_state": {"method": "r²SCAN", "program": "dft", "energy_above_hull_meV_per_atom": 68, "magnetic_order": "none"}, "notes_on_the_results": {"notes": ["The plasma frequency is 4.17 eV in the ab plane and 5.93 along c, with a root mean square of 4.83. On their own k-mesh, these sums have 0.52 states per eV and atom at the Fermi level.", "The resistivity times λ is 19.3 × 10⁻¹⁶ Ω m² in the ab plane and 8.03 along c, with a harmonic mean of 13.1."]}, "run_times": {"this_property": ["r²SCAN single point with band energies, 4 runs (5 atoms, 512 k-points): from 7 s (bands at 89 k-points) to 28 s (bands at 320 k-points) on 4 vCPUs, summing to 58 s.", "r²SCAN single point with band energies (5 atoms, 512 k-points, bands at 525 k-points): 11 s on 16 vCPUs (Intel Xeon).", "BoltzTraP2, band interpolation and Boltzmann transport, 3 runs (5 atoms, 3 bands): from 6 s (89 irreducible k-points) to 9 s (525 irreducible k-points) on 4 vCPUs (AMD EPYC), summing to 23 s.", "Together these used 8.3 vCPU-minutes."]}}